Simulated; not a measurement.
{"formula": "ZrW2O8", "space_group": "P2_13", "property": "the elastic constants, and the bulk, shear and Young's moduli", "method": {"name": "small strains, starting from the crystal as relaxed in rVV10", "program": "VASP 6.6.1", "run_in": "rVV10", "as_run": ["VASP strained the relaxed crystal, in rVV10."], "in_general": "The cell is strained slightly along each independent direction, its atoms are relaxed, and the elastic constants are read from the stresses, in the ground state's own method and magnetic order. The moduli are Hill's means for a dense polycrystal at 0 K. They say how a perfect crystal gives at first, and nothing of when it yields or breaks. Our DFT code, VASP or ABINIT gives the forces and stresses, and our own scripts fit the constants to them. Outside our DFT code they also relax the atoms, and they correct VASP's stress for its cutoff."}, "notes": ["VASP strained the relaxed crystal, in rVV10."], "values": {"bulk_modulus_in_GPa": 91, "shear_modulus_in_GPa": 28, "Young's_modulus_in_GPa": 77}, "structure": {"cell": {"a": 9.297}, "sites": [["Zr", "4a", 0.2518, 0.2518, 0.2518], ["W", "4a", 0.5905, 0.5905, 0.5905], ["W", "4a", 0.8498, 0.8498, 0.8498], ["O", "4a", 0.4823, 0.4823, 0.4823], ["O", "4a", 0.7405, 0.7405, 0.7405], ["O", "12b", 0.037, 0.8061, 0.8174], ["O", "12b", 0.0446, 0.3032, 0.1877]], "relaxed_in": "rVV10", "starting_structure": "a measured one from the Crystallography Open Database"}, "notes_on_the_results": {"notes": ["Elastic constants in GPa (atoms relaxed under strains of about 1%): C₁₁ = 141, C₁₂ = 66.7, C₄₄ = 23.8.", "A polycrystal, by Hill's mean: bulk modulus 91.5 GPa, shear modulus 28.5 GPa, Young's modulus 77.3 GPa, Poisson's ratio 0.36."]}, "run_times": {"this_calculation": ["The learned potential PET-OMat, finite-difference Hessian to precondition DFT's relaxation, 3 runs (44 atoms): 13 to 26 s each on 4 vCPUs (AMD EPYC), summing to 65 s.", "VASP, rVV10 relaxation in a fixed cell for the elastic constants, 3 runs (44 atoms, 32 k-points): from 7.9 min (2 steps) to 2.4 h (11 steps) on 32 vCPUs, summing to 3.3 h.", "Together these used 107 vCPU-hours."]}}